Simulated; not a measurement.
{"pair": "Ca–Lu", "atomic_numbers": [20, 71], "series": ["Short-range repulsion between Ca and another atom", "Short-range repulsion between Lu and another atom"], "about": "The energy of two neutral atoms as they're pushed together, over that of the separate atoms in the same method. It sets how an ion scatters and slows in plasma etching, sputtering and implantation. Each value is that of the lowest electronic state found with the nuclei at rest. A real collision can be too fast to stay in that state, and can eject electrons, and in a solid the neighbours change the last few eV.", "method": "All-electron calculations in PySCF, spin-unrestricted, with scalar relativity (spin-free X2C), Gaussian nuclei, density fitting and no spin–orbit coupling. The basis is Dyall's uncontracted all-electron triple-zeta one, to which we added even-tempered diffuse functions, and d and f functions in its gaps. It has no counterpoise correction. Of the functionals, r²SCAN is the main one, and only ωB97M-V has a term for dispersion.", "search": "At each distance r²SCAN searched the spins and the numbers of filled σ, π, δ and φ orbitals, in the like double-zeta basis, with real orbitals and the symmetry C2v. It moved one electron at a time, tried the neighbouring distances' configurations and orbitals, and tried opposite spins on the two atoms. The other methods ranked up to twelve of its configurations within 2 eV of its lowest, in that basis. Its own lowest few and each of theirs were then run in the triple-zeta basis, where each method gives its lowest. They all start from r²SCAN's orbitals, so they can miss a state that it puts higher or lacks, as where Hartree–Fock would part the two spins further, or slide into another of the same symmetry. No solution's stability was tested, so one may be a saddle point, and too high. For each free atom, up to eight within 2 eV were run in every method. A d-block atom was also run from every high-spin filling of its s and d orbitals, and of their hybrids. Under about 100 eV, Hartree–Fock then made a like search of its own for the pair, and gives the lower of its two results. MP2 and CCSD(T) weren't run on that search's states.", "correlated_methods": "CCSD(T) is unrestricted MP2 in the triple-zeta basis, plus the difference between CCSD(T) and MP2 in the double-zeta one, without its highest empty orbitals. For the pair it's the lowest over the configurations that are lowest in r²SCAN, ωB97M-V or MP2. A run with an amplitude over 0.6 has broken down, and isn't counted, for the pair or for an atom. CCSD(T) also needs the same Hartree–Fock determinant in both bases. So under 100 eV it isn't given where a jump in the difference between their MP2 correlation energies suggests otherwise, as at about 0.2% of points. MP2 and CCSD(T) correlate the outer 35 of the 91 electrons, and are given only at distances where a gap still lies between those and the rest. In MP2 tests of four heavy pairs that freeze shallow shells, that raised the repulsion by up to 4% at 20 to 110 eV, and by up to 16% at a few eV.", "formulas": "ZBL, Kr–C and Molière aren't calculations of this pair. They're the general screened Coulomb formulas that simulators of sputtering and implantation use, with the last two on Firsov's screening length, as in SDTrimSP's manual (Mutzke et al., report IPP 2019-02).", "numerical_checks": "A sample of 89 pairs was searched again, about twice as widely. Atoms with open d shells are the hardest to search, and there is one such atom in 39 of those pairs, and two in 14. Of the sample's 1845 distances, the second search was over 0.05 eV lower at 5 (at worst by 0.08 eV, for Mg–La at 2.2 Å, or 4% of its energy of 2.11 eV), and the first at 4 (at worst by 0.12 eV, for Br–Zr at 2 Å, or 7.1% of its energy of -1.67 eV). At 24 test geometries of 12 pairs, a much finer grid, exact integrals on the same density, and dropping fewer nearly dependent functions each moved r²SCAN's repulsion by at most 0.004 eV, and at most 0.7%.", "lab_check": "This sort of pair hasn't been checked against measurements, which we have only for pairs of noble gases. Pairs of noble gases missed our check against 26 curves of 14 pairs, which were fitted to the scattering of fast beams between 1954 and 1974, and mostly come from one review (Leonas, Sov. Phys. Usp. 15, 266 (1973)). At the middles of those curves, from 0.4 to 78 eV, r²SCAN's closest approach is off by a mean 5.4% (the mark was 5%, the signed mean is +3.7% and the worst 13%), CCSD(T)'s by 5.4% and the ZBL formula's by 9.7%. In its changes between pairs, of a mean 0.61 Å, r²SCAN is off by 21% (the mark was a third), with the right sign in 219 of the 222 over 0.1 Å.", "doubts": ["Some of these results are doubtful; see the notes after them."], "free_atoms_in_r²SCAN": {"Ca": {"spin": 0, "highest_filled_level_eV": -3.83}, "Lu": {"spin": 1, "highest_filled_level_eV": -2.62}}, "energies_eV": [{"distance_Å": 0.3, "r²SCAN": 8145.7, "LDA": 8130.1, "PBE0": 8142.6, "ωB97M-V": 8147.6, "Hartree–Fock": 8147.2, "ZBL": 8888.8, "Kr–C": 8344.7, "Molière": 8841.1}, {"distance_Å": 0.35, "r²SCAN": 5422.4, "LDA": 5409.9, "PBE0": 5420.1, "ωB97M-V": 5424.8, "Hartree–Fock": 5423.0, "ZBL": 5968.4, "Kr–C": 5589.6, "Molière": 6193.0}, {"distance_Å": 0.4, "r²SCAN": 3724.8, "LDA": 3713.9, "PBE0": 3723.1, "ωB97M-V": 3727.1, "Hartree–Fock": 3725.6, "ZBL": 4146.9, "Kr–C": 3865.7, "Molière": 4474.1}, {"distance_Å": 0.45, "r²SCAN": 2596.8, "LDA": 2587.9, "PBE0": 2595.6, "ωB97M-V": 2598.9, "Hartree–Fock": 2597.0, "MP2": 2596.7, "CCSD(T)": 2597.2, "ZBL": 2961.4, "Kr–C": 2743.2, "Molière": 3304.2}, {"distance_Å": 0.5, "r²SCAN": 1848.3, "LDA": 1840.9, "PBE0": 1847.7, "ωB97M-V": 1850.4, "Hartree–Fock": 1848.9, "MP2": 1846.9, "CCSD(T)": 1848.1, "ZBL": 2162.6, "Kr–C": 1988.8, "Molière": 2479.9}, {"distance_Å": 0.6, "r²SCAN": 1006.7, "LDA": 1001.2, "PBE0": 1007.1, "ωB97M-V": 1009.2, "Hartree–Fock": 1009.7, "MP2": 1005.1, "CCSD(T)": 1007.3, "ZBL": 1215.0, "Kr–C": 1100.4, "Molière": 1445.6}, {"distance_Å": 0.7, "r²SCAN": 588.4, "LDA": 583.8, "PBE0": 589.3, "ωB97M-V": 591.1, "Hartree–Fock": 593.9, "MP2": 587.1, "CCSD(T)": 590.0, "ZBL": 719.4, "Kr–C": 641.9, "Molière": 869.7}, {"distance_Å": 0.8, "r²SCAN": 353.5, "LDA": 349.5, "PBE0": 354.8, "ωB97M-V": 356.4, "Hartree–Fock": 361.3, "MP2": 351.6, "CCSD(T)": 355.6, "ZBL": 442.9, "Kr–C": 389.3, "Molière": 534.8}, {"distance_Å": 0.9, "r²SCAN": 217.3, "LDA": 213.9, "PBE0": 219.0, "ωB97M-V": 220.6, "Hartree–Fock": 227.0, "MP2": 214.5, "CCSD(T)": 219.6, "ZBL": 281.1, "Kr–C": 242.9, "Molière": 334.2}, {"distance_Å": 1.0, "r²SCAN": 137.9, "LDA": 135.2, "PBE0": 139.8, "ωB97M-V": 141.1, "Hartree–Fock": 148.0, "MP2": 135.6, "CCSD(T)": 140.5, "ZBL": 182.9, "Kr–C": 154.9, "Molière": 211.5}, {"distance_Å": 1.1, "r²SCAN": 89.74, "LDA": 87.46, "PBE0": 91.49, "ωB97M-V": 92.64, "Hartree–Fock": 99.05, "MP2": 88.32, "CCSD(T)": 92.43, "ZBL": 121.7, "Kr–C": 100.4, "Molière": 135.2}, {"distance_Å": 1.2, "r²SCAN": 59.85, "LDA": 57.84, "PBE0": 61.36, "ωB97M-V": 62.43, "Hartree–Fock": 68.3, "MP2": 59.4, "CCSD(T)": 62.64, "ZBL": 82.49, "Kr–C": 65.84, "Molière": 87.12}, {"distance_Å": 1.3, "r²SCAN": 40.6, "LDA": 38.91, "PBE0": 42.0, "ωB97M-V": 43.06, "Hartree–Fock": 48.26, "MP2": 40.76, "CCSD(T)": 43.46, "ZBL": 56.92, "Kr–C": 43.62, "Molière": 56.55}, {"distance_Å": 1.4, "r²SCAN": 27.63, "LDA": 26.16, "PBE0": 28.91, "ωB97M-V": 29.92, "Hartree–Fock": 34.54, "MP2": 28.11, "CCSD(T)": 30.35, "ZBL": 39.91, "Kr–C": 29.12, "Molière": 36.92}, {"distance_Å": 1.5, "r²SCAN": 18.92, "LDA": 17.65, "PBE0": 20.07, "ωB97M-V": 21.04, "Hartree–Fock": 25.03, "MP2": 19.67, "CCSD(T)": 21.43, "ZBL": 28.4, "Kr–C": 19.57, "Molière": 24.23}, {"distance_Å": 1.6, "r²SCAN": 13.04, "LDA": 11.95, "PBE0": 14.08, "ωB97M-V": 14.99, "Hartree–Fock": 18.16, "MP2": 14.01, "CCSD(T)": 15.32, "ZBL": 20.48, "Kr–C": 13.22, "Molière": 15.97}, {"distance_Å": 1.8, "r²SCAN": 6.389, "LDA": 5.648, "PBE0": 7.189, "ωB97M-V": 7.791, "Hartree–Fock": 9.87, "MP2": 7.52, "CCSD(T)": 8.137, "ZBL": 11.03, "Kr–C": 6.106, "Molière": 7.02}, {"distance_Å": 2.0, "r²SCAN": 3.141, "LDA": 2.594, "PBE0": 3.759, "ωB97M-V": 4.297, "Hartree–Fock": 5.611, "MP2": 4.219, "CCSD(T)": 4.516, "ZBL": 6.181, "Kr–C": 2.859, "Molière": 3.124}, {"distance_Å": 2.2, "r²SCAN": 1.468, "LDA": 1.123, "PBE0": 2.027, "ωB97M-V": 2.53, "Hartree–Fock": 3.189, "MP2": 2.906, "CCSD(T)": 2.716, "ZBL": 3.572, "Kr–C": 1.353, "Molière": 1.404}, {"distance_Å": 2.4, "r²SCAN": 0.493, "LDA": 0.293, "PBE0": 0.965, "ωB97M-V": 1.474, "Hartree–Fock": 1.704, "MP2": 1.867, "CCSD(T)": 1.564, "ZBL": 2.115, "Kr–C": 0.646, "Molière": 0.636}, {"distance_Å": 2.6, "r²SCAN": -0.106, "LDA": -0.27, "PBE0": 0.289, "ωB97M-V": 0.849, "Hartree–Fock": 0.75, "MP2": 1.221, "CCSD(T)": 0.845, "ZBL": 1.275, "Kr–C": 0.31, "Molière": 0.29}, {"distance_Å": 2.8, "r²SCAN": -0.43, "LDA": -0.554, "PBE0": -0.079, "ωB97M-V": 0.528, "Hartree–Fock": 0.174, "MP2": 0.84, "CCSD(T)": 0.444, "ZBL": 0.779, "Kr–C": 0.15, "Molière": 0.133}], "closest_approach": {"about": "The turning point of a head-on collision with that energy in the centre-of-mass frame, by interpolating each method's energies.", "values": [{"energy_eV": 1, "distance_Å": {"r²SCAN": 2.284, "LDA": 2.224, "PBE0": 2.392, "ωB97M-V": 2.538, "Hartree–Fock": 2.539, "MP2": 2.704, "CCSD(T)": 2.546, "ZBL": 2.698, "Kr–C": 2.281, "Molière": 2.286}, "formulas'_errors_in_%_of_r²SCAN's_distance": {"ZBL": 18.2, "Kr–C": -0.1, "Molière": 0.1}, "of_the_methods_but_Hartree–Fock": {"spread_in_%_of_r²SCAN's_distance": 21.0, "against_ZBL": "they disagree on the sign"}}, {"energy_eV": 3, "distance_Å": {"r²SCAN": 2.013, "LDA": 1.963, "PBE0": 2.074, "ωB97M-V": 2.135, "Hartree–Fock": 2.221, "MP2": 2.184, "CCSD(T)": 2.161, "ZBL": 2.266, "Kr–C": 1.987, "Molière": 2.01}, "formulas'_errors_in_%_of_r²SCAN's_distance": {"ZBL": 12.6, "Kr–C": -1.3, "Molière": -0.1}, "of_the_methods_but_Hartree–Fock": {"spread_in_%_of_r²SCAN's_distance": 11.0, "against_ZBL": "all stop the atoms closer together"}}, {"energy_eV": 10, "distance_Å": {"r²SCAN": 1.673, "LDA": 1.647, "PBE0": 1.7, "ωB97M-V": 1.722, "Hartree–Fock": 1.796, "MP2": 1.706, "CCSD(T)": 1.733, "ZBL": 1.833, "Kr–C": 1.672, "Molière": 1.714}, "formulas'_errors_in_%_of_r²SCAN's_distance": {"ZBL": 9.5, "Kr–C": -0.1, "Molière": 2.4}, "of_the_methods_but_Hartree–Fock": {"spread_in_%_of_r²SCAN's_distance": 5.1, "against_ZBL": "all stop the atoms closer together"}}, {"energy_eV": 30, "distance_Å": {"r²SCAN": 1.378, "LDA": 1.365, "PBE0": 1.39, "ωB97M-V": 1.399, "Hartree–Fock": 1.443, "MP2": 1.382, "CCSD(T)": 1.403, "ZBL": 1.484, "Kr–C": 1.393, "Molière": 1.449}, "formulas'_errors_in_%_of_r²SCAN's_distance": {"ZBL": 7.6, "Kr–C": 1.0, "Molière": 5.1}, "of_the_methods_but_Hartree–Fock": {"spread_in_%_of_r²SCAN's_distance": 2.7, "against_ZBL": "all stop the atoms closer together"}}, {"energy_eV": 100, "distance_Å": {"r²SCAN": 1.074, "LDA": 1.069, "PBE0": 1.079, "ωB97M-V": 1.081, "Hartree–Fock": 1.098, "MP2": 1.07, "CCSD(T)": 1.081, "ZBL": 1.15, "Kr–C": 1.101, "Molière": 1.168}, "formulas'_errors_in_%_of_r²SCAN's_distance": {"ZBL": 7.0, "Kr–C": 2.5, "Molière": 8.8}, "of_the_methods_but_Hartree–Fock": {"spread_in_%_of_r²SCAN's_distance": 1.2, "against_ZBL": "all stop the atoms closer together"}}, {"energy_eV": 300, "distance_Å": {"r²SCAN": 0.833, "LDA": 0.831, "PBE0": 0.834, "ωB97M-V": 0.835, "Hartree–Fock": 0.839, "MP2": 0.832, "CCSD(T)": 0.835, "ZBL": 0.885, "Kr–C": 0.855, "Molière": 0.923}, "formulas'_errors_in_%_of_r²SCAN's_distance": {"ZBL": 6.3, "Kr–C": 2.6, "Molière": 10.8}, "of_the_methods_but_Hartree–Fock": {"spread_in_%_of_r²SCAN's_distance": 0.6, "against_ZBL": "all stop the atoms closer together"}}, {"energy_eV": 1000, "distance_Å": {"r²SCAN": 0.601, "LDA": 0.6, "PBE0": 0.601, "ωB97M-V": 0.602, "Hartree–Fock": 0.602, "MP2": 0.601, "CCSD(T)": 0.601, "ZBL": 0.636, "Kr–C": 0.617, "Molière": 0.672}, "formulas'_errors_in_%_of_r²SCAN's_distance": {"ZBL": 5.8, "Kr–C": 2.7, "Molière": 11.8}, "of_the_methods_but_Hartree–Fock": {"spread_in_%_of_r²SCAN's_distance": 0.2, "against_ZBL": "all stop the atoms closer together"}}, {"energy_eV": 3000, "distance_Å": {"r²SCAN": 0.4297, "LDA": 0.4292, "PBE0": 0.4296, "ωB97M-V": 0.4298, "Hartree–Fock": 0.4297, "ZBL": 0.448, "Kr–C": 0.4366, "Molière": 0.4666}, "formulas'_errors_in_%_of_r²SCAN's_distance": {"ZBL": 4.3, "Kr–C": 1.6, "Molière": 8.6}, "of_the_methods_but_Hartree–Fock": {"spread_in_%_of_r²SCAN's_distance": 0.1, "against_ZBL": "all stop the atoms closer together"}}]}, "momentum_transfer_cross_section": {"about": "The classical scattering integral of 1 − cos θ over the impact area, at that energy in the centre-of-mass frame, by our own quadrature. A calculated curve counts only where it's positive, so the pair's attraction is left out. The nuclear stopping is the energy that the moving atom loses to one at rest, integrated over the impact area, and so is that area times half its loss in a head-on collision. It's for the elements' mean masses, and leaves out electronic stopping.", "values": [{"energy_eV": 100, "area_Å²": {"r²SCAN": 4.23, "LDA": 4.18, "PBE0": 4.27, "Hartree–Fock": 4.49, "CCSD(T)": 4.3, "ZBL": 4.84, "Kr–C": 4.4, "Molière": 4.89}, "formulas'_errors_in_%_of_r²SCAN's_area": {"ZBL": 14.3, "Kr–C": 3.9, "Molière": 15.4}, "nuclear_stopping": {"Ca on Lu": {"energy_in_the_laboratory_eV": 123, "eV_Å²": {"r²SCAN": 158.0, "ZBL": 180.0}}, "Lu on Ca": {"energy_in_the_laboratory_eV": 537, "eV_Å²": {"r²SCAN": 689.0, "ZBL": 788.0}}}}, {"energy_eV": 300, "area_Å²": {"r²SCAN": 2.59, "LDA": 2.57, "PBE0": 2.6, "Hartree–Fock": 2.65, "CCSD(T)": 2.6, "ZBL": 2.94, "Kr–C": 2.73, "Molière": 3.15}, "formulas'_errors_in_%_of_r²SCAN's_area": {"ZBL": 13.5, "Kr–C": 5.5, "Molière": 21.6}, "nuclear_stopping": {"Ca on Lu": {"energy_in_the_laboratory_eV": 369, "eV_Å²": {"r²SCAN": 290.0, "ZBL": 329.0}}, "Lu on Ca": {"energy_in_the_laboratory_eV": 1610, "eV_Å²": {"r²SCAN": 1260.0, "ZBL": 1440.0}}}}, {"energy_eV": 1000, "area_Å²": {"r²SCAN": 1.41, "LDA": 1.4, "PBE0": 1.41, "Hartree–Fock": 1.41, "CCSD(T)": 1.41, "ZBL": 1.58, "Kr–C": 1.48, "Molière": 1.76}, "formulas'_errors_in_%_of_r²SCAN's_area": {"ZBL": 12.0, "Kr–C": 5.2, "Molière": 24.7}, "nuclear_stopping": {"Ca on Lu": {"energy_in_the_laboratory_eV": 1229, "eV_Å²": {"r²SCAN": 525.0, "ZBL": 588.0}}, "Lu on Ca": {"energy_in_the_laboratory_eV": 5366, "eV_Å²": {"r²SCAN": 2290.0, "ZBL": 2570.0}}}}, {"energy_eV": 3000, "area_Å²": {"r²SCAN": 0.739, "LDA": 0.737, "PBE0": 0.739, "Hartree–Fock": 0.738, "ZBL": 0.817, "Kr–C": 0.773, "Molière": 0.905}, "formulas'_errors_in_%_of_r²SCAN's_area": {"ZBL": 10.5, "Kr–C": 4.6, "Molière": 22.5}, "nuclear_stopping": {"Ca on Lu": {"energy_in_the_laboratory_eV": 3687, "eV_Å²": {"r²SCAN": 826.0, "ZBL": 913.0}}, "Lu on Ca": {"energy_in_the_laboratory_eV": 16097, "eV_Å²": {"r²SCAN": 3610.0, "ZBL": 3990.0}}}}]}, "electronic_states": {"about": "In r²SCAN. The screening is the energy as a share of the bare nuclei's repulsion. The spin is the excess of electrons with one spin over those with the other, or 2S. Where S² is well over S(S + 1), the determinant mixes several spin states, and its spin needn't be the true ground state's. Other methods' spins are given where their lowest configuration's differs. A dipole is positive if the second atom's end is. The next configuration's energy is over the lowest's, and is given only where one that was run lies within 1 eV. It has to differ in its numbers of σ, π, δ or φ electrons, or of doubly filled orbitals.", "values": [{"distance_Å": 0.3, "screening": 0.12, "electrons": "33 σ, 38 π, 16 δ, 4 φ", "spin": 3, "S²": 3.76, "highest_filled_level_eV": -4.8, "dipole_D": -0.69, "starts_tried": 11}, {"distance_Å": 0.35, "screening": 0.0928, "electrons": "33 σ, 38 π, 16 δ, 4 φ", "spin": 3, "S²": 3.76, "highest_filled_level_eV": -4.54, "dipole_D": -2.22, "starts_tried": 13}, {"distance_Å": 0.4, "screening": 0.0729, "electrons": "33 σ, 38 π, 16 δ, 4 φ", "spin": 3, "S²": 3.76, "highest_filled_level_eV": -4.31, "dipole_D": -0.18, "spin_in_other_methods": {"LDA": 1, "PBE0": 1, "ωB97M-V": 1}, "next_configuration_eV": 0.11, "starts_tried": 14}, {"distance_Å": 0.45, "screening": 0.0571, "electrons": "34 σ, 37 π, 16 δ, 4 φ", "spin": 1, "S²": 0.78, "highest_filled_level_eV": -4.05, "dipole_D": -1.12, "spin_in_other_methods": {"Hartree–Fock": 3}, "next_configuration_eV": 0.18, "starts_tried": 12}, {"distance_Å": 0.5, "screening": 0.0452, "electrons": "34 σ, 37 π, 16 δ, 4 φ", "spin": 1, "S²": 0.77, "highest_filled_level_eV": -3.98, "dipole_D": -1.34, "spin_in_other_methods": {"Hartree–Fock": 3}, "next_configuration_eV": 0.12, "starts_tried": 12}, {"distance_Å": 0.6, "screening": 0.0295, "electrons": "33 σ, 38 π, 16 δ, 4 φ", "spin": 3, "S²": 3.76, "highest_filled_level_eV": -4.22, "dipole_D": -0.63, "spin_in_other_methods": {"LDA": 1, "PBE0": 1, "ωB97M-V": 1, "CCSD(T)": 1}, "next_configuration_eV": 0.15, "starts_tried": 14}, {"distance_Å": 0.7, "screening": 0.0201, "electrons": "33 σ, 38 π, 16 δ, 4 φ", "spin": 3, "S²": 3.76, "highest_filled_level_eV": -4.17, "dipole_D": -0.57, "spin_in_other_methods": {"LDA": 1}, "next_configuration_eV": 0.16, "starts_tried": 14}, {"distance_Å": 0.8, "screening": 0.0138, "electrons": "34 σ, 37 π, 16 δ, 4 φ", "spin": 1, "S²": 0.76, "highest_filled_level_eV": -3.86, "dipole_D": -0.26, "spin_in_other_methods": {"Hartree–Fock": 3}, "next_configuration_eV": 0.3, "starts_tried": 18}, {"distance_Å": 0.9, "screening": 0.00956, "electrons": "35 σ, 36 π, 16 δ, 4 φ", "spin": 1, "S²": 0.76, "highest_filled_level_eV": -4.28, "dipole_D": -1.15, "spin_in_other_methods": {"Hartree–Fock": 3}, "next_configuration_eV": 0.66, "starts_tried": 18}, {"distance_Å": 1.0, "screening": 0.00674, "electrons": "36 σ, 36 π, 15 δ, 4 φ", "spin": 1, "S²": 0.75, "highest_filled_level_eV": -4.16, "dipole_D": -0.51, "spin_in_other_methods": {"Hartree–Fock": 5}, "next_configuration_eV": 0.89, "starts_tried": 18}, {"distance_Å": 1.1, "screening": 0.00483, "electrons": "36 σ, 36 π, 15 δ, 4 φ", "spin": 1, "S²": 0.75, "highest_filled_level_eV": -3.0, "dipole_D": 0.04, "spin_in_other_methods": {"PBE0": 3, "ωB97M-V": 3, "Hartree–Fock": 3}, "next_configuration_eV": 0.12, "starts_tried": 20}, {"distance_Å": 1.2, "screening": 0.00351, "electrons": "36 σ, 37 π, 14 δ, 4 φ", "spin": 3, "S²": 3.76, "highest_filled_level_eV": -3.24, "dipole_D": -0.26, "next_configuration_eV": 0.39, "starts_tried": 18}, {"distance_Å": 1.3, "screening": 0.00258, "electrons": "36 σ, 38 π, 13 δ, 4 φ", "spin": 3, "S²": 3.76, "highest_filled_level_eV": -3.17, "dipole_D": -0.77, "next_configuration_eV": 0.09, "starts_tried": 20}, {"distance_Å": 1.4, "screening": 0.00189, "electrons": "36 σ, 38 π, 13 δ, 4 φ", "spin": 3, "S²": 3.77, "highest_filled_level_eV": -3.0, "dipole_D": -1.08, "next_configuration_eV": 0.44, "starts_tried": 20}, {"distance_Å": 1.5, "screening": 0.00139, "electrons": "36 σ, 38 π, 13 δ, 4 φ", "spin": 3, "S²": 3.77, "highest_filled_level_eV": -2.68, "dipole_D": -1.39, "next_configuration_eV": 0.68, "starts_tried": 21}, {"distance_Å": 1.6, "screening": 0.00102, "electrons": "36 σ, 38 π, 13 δ, 4 φ", "spin": 3, "S²": 3.77, "highest_filled_level_eV": -2.38, "dipole_D": -1.64, "next_configuration_eV": 0.67, "starts_tried": 17}, {"distance_Å": 1.8, "screening": 0.000562, "electrons": "36 σ, 38 π, 13 δ, 4 φ", "spin": 3, "S²": 3.77, "highest_filled_level_eV": -2.1, "dipole_D": -2.19, "next_configuration_eV": 0.11, "starts_tried": 18}, {"distance_Å": 2.0, "screening": 0.000307, "electrons": "37 σ, 38 π, 12 δ, 4 φ", "spin": 3, "S²": 3.78, "highest_filled_level_eV": -2.49, "dipole_D": -6.03, "spin_in_other_methods": {"Hartree–Fock": 1}, "next_configuration_eV": 0.24, "starts_tried": 18}, {"distance_Å": 2.2, "screening": 0.000158, "electrons": "37 σ, 38 π, 12 δ, 4 φ", "spin": 3, "S²": 3.85, "highest_filled_level_eV": -2.88, "dipole_D": -3.5, "spin_in_other_methods": {"Hartree–Fock": 1}, "next_configuration_eV": 0.41, "starts_tried": 17}, {"distance_Å": 2.4, "screening": 5.78e-05, "electrons": "37 σ, 38 π, 12 δ, 4 φ", "spin": 3, "S²": 3.87, "highest_filled_level_eV": -3.05, "dipole_D": -1.61, "spin_in_other_methods": {"Hartree–Fock": 1}, "next_configuration_eV": 0.62, "starts_tried": 17}, {"distance_Å": 2.6, "screening": -1.34e-05, "electrons": "37 σ, 38 π, 12 δ, 4 φ", "spin": 3, "S²": 3.84, "highest_filled_level_eV": -3.12, "dipole_D": -0.83, "spin_in_other_methods": {"Hartree–Fock": 1}, "next_configuration_eV": 0.74, "starts_tried": 17}, {"distance_Å": 2.8, "screening": -5.88e-05, "electrons": "37 σ, 38 π, 12 δ, 4 φ", "spin": 1, "S²": 1.88, "highest_filled_level_eV": -3.19, "dipole_D": 1.2, "spin_in_other_methods": {"LDA": 3, "PBE0": 3, "ωB97M-V": 3, "CCSD(T)": 3}, "next_configuration_eV": 0.55, "starts_tried": 19}]}, "convergence_with_the_basis": [{"distance_Å": 0.45, "r²SCAN_eV": {"double_zeta": 2625.6, "triple_zeta": 2596.8, "quadruple_zeta": 2593.7}, "triple_over_quadruple_in_%": 0.1}, {"distance_Å": 0.8, "r²SCAN_eV": {"double_zeta": 363.0, "triple_zeta": 353.5, "quadruple_zeta": 352.4}, "triple_over_quadruple_in_%": 0.3}, {"distance_Å": 1.4, "r²SCAN_eV": {"double_zeta": 28.2, "triple_zeta": 27.63, "quadruple_zeta": 27.43}, "triple_over_quadruple_in_%": 0.7}, {"distance_Å": 2.0, "r²SCAN_eV": {"double_zeta": 3.267, "triple_zeta": 3.141, "quadruple_zeta": 3.126}, "triple_over_quadruple_in_%": 0.5}], "against_VASP": {"about": "How close VASP's PAW files can come. These are other runs than those above: r²SCAN without spin and with Fermi smearing of 0.3 eV, for the pair and its atoms, so that both codes treat spin and occupations alike. The values are free energies. VASP had its PBE-made files, a cubic box of 11 Å and the stated cutoff. Its error is against PySCF with all electrons, and includes those of its frozen cores, its overlapping spheres, its cutoff and its box, and that of PySCF's basis. The box's reached 3.5% in tests with Cs, at 3 eV. VASP's error is given as a percentage only where the all-electron repulsion is over 3 eV. A null is a run that didn't converge or finish, as VASP's may not where its spheres overlap far.", "values": [{"distance_Å": 1.0, "all_electrons_eV": 137.9, "VASP_eV": {"Ca_pv and Lu_3 at 400 eV": 106.0, "Ca_sv and Lu at 400 eV": 197.6, "Ca_sv_GW and Lu at 900 eV": 174.9}, "error_in_%": {"Ca_pv and Lu_3 at 400 eV": -23.2, "Ca_sv and Lu at 400 eV": 43.2, "Ca_sv_GW and Lu at 900 eV": 26.8}}, {"distance_Å": 1.1, "all_electrons_eV": 89.69, "VASP_eV": {"Ca_pv and Lu_3 at 400 eV": 71.08, "Ca_sv and Lu at 400 eV": 127.0, "Ca_sv_GW and Lu at 900 eV": 115.4}, "error_in_%": {"Ca_pv and Lu_3 at 400 eV": -20.7, "Ca_sv and Lu at 400 eV": 41.6, "Ca_sv_GW and Lu at 900 eV": 28.7}}, {"distance_Å": 1.2, "all_electrons_eV": 59.92, "VASP_eV": {"Ca_pv and Lu_3 at 400 eV": 49.02, "Ca_sv and Lu at 400 eV": 94.09, "Ca_sv_GW and Lu at 900 eV": 77.38}, "error_in_%": {"Ca_pv and Lu_3 at 400 eV": -18.2, "Ca_sv and Lu at 400 eV": 57.0, "Ca_sv_GW and Lu at 900 eV": 29.1}}, {"distance_Å": 1.3, "all_electrons_eV": 40.73, "VASP_eV": {"Ca_pv and Lu_3 at 400 eV": 34.79, "Ca_sv and Lu at 400 eV": 66.62, "Ca_sv_GW and Lu at 900 eV": 51.7}, "error_in_%": {"Ca_pv and Lu_3 at 400 eV": -14.6, "Ca_sv and Lu at 400 eV": 63.6, "Ca_sv_GW and Lu at 900 eV": 26.9}}, {"distance_Å": 1.4, "all_electrons_eV": 27.95, "VASP_eV": {"Ca_pv and Lu_3 at 400 eV": 25.13, "Ca_sv and Lu at 400 eV": 42.88, "Ca_sv_GW and Lu at 900 eV": 34.21}, "error_in_%": {"Ca_pv and Lu_3 at 400 eV": -10.1, "Ca_sv and Lu at 400 eV": 53.4, "Ca_sv_GW and Lu at 900 eV": 22.4}}, {"distance_Å": 1.5, "all_electrons_eV": 19.32, "VASP_eV": {"Ca_pv and Lu_3 at 400 eV": 18.19, "Ca_sv and Lu at 400 eV": 27.12, "Ca_sv_GW and Lu at 900 eV": 22.58}, "error_in_%": {"Ca_pv and Lu_3 at 400 eV": -5.8, "Ca_sv and Lu at 400 eV": 40.4, "Ca_sv_GW and Lu at 900 eV": 16.9}}, {"distance_Å": 1.6, "all_electrons_eV": 13.42, "VASP_eV": {"Ca_pv and Lu_3 at 400 eV": 13.14, "Ca_sv and Lu at 400 eV": 17.25, "Ca_sv_GW and Lu at 900 eV": 15.03}, "error_in_%": {"Ca_pv and Lu_3 at 400 eV": -2.1, "Ca_sv and Lu at 400 eV": 28.5, "Ca_sv_GW and Lu at 900 eV": 12.0}}, {"distance_Å": 1.8, "all_electrons_eV": 6.566, "VASP_eV": {"Ca_pv and Lu_3 at 400 eV": 6.795, "Ca_sv and Lu at 400 eV": 7.491, "Ca_sv_GW and Lu at 900 eV": 6.97}, "error_in_%": {"Ca_pv and Lu_3 at 400 eV": 3.5, "Ca_sv and Lu at 400 eV": 14.1, "Ca_sv_GW and Lu at 900 eV": 6.1}}, {"distance_Å": 2.0, "all_electrons_eV": 3.297, "VASP_eV": {"Ca_pv and Lu_3 at 400 eV": 3.541, "Ca_sv and Lu at 400 eV": 3.613, "Ca_sv_GW and Lu at 900 eV": 3.423}, "error_in_%": {"Ca_pv and Lu_3 at 400 eV": 7.4, "Ca_sv and Lu at 400 eV": 9.6, "Ca_sv_GW and Lu at 900 eV": 3.8}}, {"distance_Å": 2.2, "all_electrons_eV": 1.676, "VASP_eV": {"Ca_pv and Lu_3 at 400 eV": 1.861, "Ca_sv and Lu at 400 eV": 1.819, "Ca_sv_GW and Lu at 900 eV": 1.725}}]}, "notes_on_the_results": {"doubts": ["At 2.2, 2.4 Å a coupled-cluster amplitude is over 0.25, so one determinant describes the pair poorly, and MP2 and CCSD(T) are less sure there."]}, "run_times": ["a free atom's levels in PySCF, in r²SCAN and then Hartree–Fock, to choose its frozen core, 2 runs (1 atoms): 3 to 18 s each on 16 vCPUs (AMD EPYC).", "all-electron runs of a free atom in PySCF: a search of its configurations in r²SCAN, and then LDA, PBE0, ωB97M-V, Hartree–Fock, MP2 and CCSD(T), 2 runs (1 atoms): 25 to 193 s each on 16 vCPUs (AMD EPYC).", "all-electron runs of the pair at each distance in PySCF: a search of its configurations in r²SCAN, and then LDA, PBE0, ωB97M-V, Hartree–Fock, MP2 and CCSD(T) (2 atoms): 7,790 s on 32 vCPUs (AMD EPYC).", "a search of the pair's configurations, in all-electron Hartree–Fock in PySCF (2 atoms): 9,085 s on 16 vCPUs (AMD EPYC).", "all-electron runs of a free atom in PySCF, from each high-spin filling of its s and d orbitals: r²SCAN, LDA, PBE0, ωB97M-V, Hartree–Fock, MP2 and CCSD(T) (1 atoms): 280 s on 16 vCPUs (AMD EPYC).", "all-electron r²SCAN single points without spin in PySCF, of the pair and its atoms (2 atoms): 254 s on 16 vCPUs (Intel Xeon)."]}